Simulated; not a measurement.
{"formula": "BaMn2Sn2", "space_group": "I4/mmm", "property": "phonon-limited electrical resistivity", "method": {"name": "An attempt at harmonic phonons and their coupling to each spin's electrons by linear response in PBEsol, without spin–orbit coupling", "program": "dft", "known_error": "It leaves out magnons and disorder of the spins, and in our tests it gave 0.24 to 0.79 times the measured resistivities of seven magnets that are ordered at 300 K, and Fe's current a polarisation of 21%, against 77% measured in a film (arXiv:2412.20531)."}, "notes": ["It's in PBEsol since we don't run r²SCAN's linear response on magnets.", "The remaining notes are on the crystal's structure and ground state.", "r²SCAN can give a metal moments that are too large, or that the real one lacks, and can choose the wrong order.", "r²SCAN's large moments on Mn made several metals' volumes over 5% too large in our tests."], "structure": {"cell": {"a": 4.752, "c": 11.771}, "sites": [["Ba", "2a", 0, 0, 0], ["Mn", "4d", 0, 0.5, 0.25], ["Sn", "4e", 0, 0, 0.3735]], "relaxed_in": "r²SCAN", "starting_structure": "a calculated one from the Materials Project"}, "values": {"resistivity_300K_microohm_cm": null}, "ground_state": {"method": "r²SCAN", "program": "dft", "energy_above_hull_meV_per_atom": 0, "magnetic_order": "antiferromagnetic"}, "notes_on_the_results": {"notes": ["No value is given. Its phonons are real at the calculated wavevectors but come out imaginary between them, which can be a sign of a nearly unstable crystal, or only of interpolating a magnet's phonons. One such is 1.5i meV, at q = (0, 0, 0.33) in the reciprocal axes of the cell that is given, which may be a real instability or the interpolation's fault. There were 4 runs, in which the phonons' mesh, the k-points and the Fermi surface's mesh stood for supercells of the following widths. At 11, 34 and 91 Å, some phonons came out imaginary between the calculated wavevectors. At 13, 39 and 104 Å, the same happened. At 17, 35 and 104 Å, the same happened. At 23, 46 and 92 Å, the same happened. No larger mesh was tried, by our limits on a calculation's memory and time. For the linear response, the crystal was first relaxed again in PBEsol, where its volume is 8.3% smaller. The moments within its atoms' spheres are 16% below the ground state's."]}, "run_times": {"this_property": ["PBEsol single point, 2 runs (5 atoms, spin-polarised): 6 s (75 k-points) and 16 s (864 k-points) on 4 vCPUs (AMD EPYC).", "PBEsol relaxation (5 atoms, 288 k-points, spin-polarised, 6 steps): 16 s on 4 vCPUs (AMD EPYC).", "PBEsol DFPT electron–phonon coupling with its ground state and Boltzmann resistivity, stopped early after an imaginary phonon (5 atoms, 243 k-points, 9-point q-mesh, spin-polarised): 10 min on 16 vCPUs (AMD EPYC).", "PBEsol DFPT electron–phonon coupling with its ground state and Boltzmann resistivity, stopped early after an imaginary phonon, 3 runs (5 atoms, spin-polarised): from 14 min (432 k-points, 16-point q-mesh) to 60 min (600 k-points, 75-point q-mesh) on 60 vCPUs (Intel Xeon), summing to 89 min.", "Together these used 92 vCPU-hours."]}}